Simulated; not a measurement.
{"formula": "TiFeNiGa", "space_group": "F-43m", "property": "plasma frequency and Fermi velocity", "method": {"name": "r²SCAN", "program": "The DFT code and BoltzTraP2 26.3.1", "known_error": "In our tests on 28 metals, its plasma frequencies missed the measured ones by 13% in the median and were mostly too high, most of all in the magnets Fe and FeSn, at 1.7 and 2.6 times the measured."}, "notes": ["BoltzTraP2 interpolated the bands from 189 irreducible k-points. The sums over the Fermi surface are at 300 K, without spin–orbit coupling, averaged over magnetic domains. The plasma frequency is Drude's, unscreened. All electrons are taken to have one mean free path λ, which isn't calculated. Correlations that make electrons heavier are left out.", "These are the figures of the magnetic order that is given, and can change much with that order.", "The remaining notes are on the crystal's structure and ground state.", "r²SCAN puts the magnetic metals Cr, Fe and Co too low in energy beside many of their compounds, so one that has been made can seem unstable, most of all where that element is among its competing phases.", "r²SCAN can give a metal moments that are too large, or that the real one lacks, and can choose the wrong order."], "structure": {"cell": {"a": 5.849}, "sites": [["Ti", "4a", 0, 0, 0], ["Fe", "4c", 0.25, 0.25, 0.25], ["Ni", "4d", 0.75, 0.75, 0.75], ["Ga", "4b", 0.5, 0.5, 0.5]], "relaxed_in": "r²SCAN", "starting_structure": "a calculated one from the Open Quantum Materials Database"}, "values": {"plasma_frequency_eV": 3.25, "rms_fermi_velocity_1e5_m_per_s": 3.42, "resistivity_times_mean_free_path_1e-16_ohm_m2": 16.7}, "ground_state": {"method": "r²SCAN", "program": "dft", "energy_above_hull_meV_per_atom": 30, "magnetic_order": "antiferromagnetic"}, "notes_on_the_results": {"notes": ["On their own k-mesh, these sums have 0.43 states per eV and atom at the Fermi level."]}, "run_times": {"this_property": ["r²SCAN single point with band energies, 3 runs (8 atoms, 864 k-points, spin-polarised): from 19 s (bands at 84 k-points) to 30 s (bands at 320 k-points) on 16 vCPUs (Intel Xeon), summing to 78 s.", "BoltzTraP2, band interpolation and Boltzmann transport, 2 runs (8 atoms, 10 bands): 4 s (84 irreducible k-points) and 4 s (189 irreducible k-points) on 4 vCPUs (Intel Xeon).", "Together these used 21 vCPU-minutes."]}}